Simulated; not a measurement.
{"series": "CH3N(CH3)CHCH2* → N(CH3)2* + CH2CH*, on the clean faces of conductors", "what_changes": "the face", "about": "These values are gathered from the members' own records, and the series may have further members that aren't given here. A pair of members is compared in the methods that have both. The methods disagree on it if two put it in opposite orders, each by more than any stated margin, and it's otherwise too close to tell if one is within that margin. Signs are counted likewise. A percentage is null where the mean size is within the margin. Agreement between methods doesn't show that they're right.", "quantities": [{"quantity": "the reaction's energy, in eV", "methods_and_checks": ["Plane-wave PAW DFT. rev-vdW-DF2 made the structures and vibrations, from starts that learned potentials proposed, and r²SCAN+rVV10, optB88-vdW and RPBE are single points on those structures. optB88-vdW is close kin to rev-vdW-DF2, so their agreement shows little, and RPBE has no dispersion, so it binds large fragments too weakly. A star marks what is adsorbed. Each fragment is alone in its cell on a clean face, where a film that grows is crowded and rough. Energies are electronic, with no zero-point energy unless they say so. Against 9 binding energies of H, O and small molecules on Ru, Rh and Ir, derived from measurements, the mean absolute error was 0.33 eV (29% of the mean size) in rev-vdW-DF2, 0.49 (43%) in r²SCAN+rVV10, 0.33 (29%) in optB88-vdW and 0.29 (25%) in RPBE. In rev-vdW-DF2, all of them were too strong. RPBE's error is mostly that of NH₃ and two alkanes, which it binds too weakly or not at all. In rev-vdW-DF2, 7 differences between them of over 0.2 eV (0.61 on average) were 25% off, and 100% had the right sign. So rev-vdW-DF2 missed our pass mark (0.2 eV and 25%, with differences under 50% off and 85% right in sign). Trends between faces are barely tested. No measured case had a halogen, a precursor or a large ligand, or was on Mo or a compound."], "members": [{"member": "NiAl(100)", "rev-vdW-DF2": -0.41, "r²SCAN+rVV10": -0.47, "optB88-vdW": -0.46, "RPBE": -0.53}, {"member": "NiSi(010)", "rev-vdW-DF2": -0.35, "r²SCAN+rVV10": -0.45, "optB88-vdW": -0.34, "RPBE": -0.27}], "agreement": {"margin": 0.05, "all methods but RPBE": {"on_each_member's_sign": {"agree": 2, "disagree": 0}, "on_each_pair's_order": {"agree": 0, "disagree": 0, "too_close_to_tell": 1}}, "all methods": {"on_each_member's_sign": {"agree": 2, "disagree": 0}, "on_each_pair's_order": {"agree": 0, "disagree": 0, "too_close_to_tell": 1}}, "r²SCAN+rVV10 against rev-vdW-DF2": {"on_each_member's_sign": {"agree": 2, "disagree": 0}, "on_each_pair's_order": {"agree": 0, "disagree": 0, "too_close_to_tell": 1}, "mean_difference": -0.08, "mean_absolute_difference_as_percent_of_the_mean_size": 21.1, "mean_absolute_difference_in_changes_between_members_as_percent_of_their_mean_size": 66.7}, "optB88-vdW against rev-vdW-DF2": {"on_each_member's_sign": {"agree": 2, "disagree": 0}, "on_each_pair's_order": {"agree": 1, "disagree": 0}, "mean_difference": -0.02, "mean_absolute_difference_as_percent_of_the_mean_size": 7.9, "mean_absolute_difference_in_changes_between_members_as_percent_of_their_mean_size": 100.0}, "RPBE against rev-vdW-DF2": {"on_each_member's_sign": {"agree": 2, "disagree": 0}, "on_each_pair's_order": {"agree": 1, "disagree": 0}, "mean_difference": -0.02, "mean_absolute_difference_as_percent_of_the_mean_size": 26.3, "mean_absolute_difference_in_changes_between_members_as_percent_of_their_mean_size": 333.3}}}, {"quantity": "the barrier, as the rise from the reactants to the highest of them, the top and the products, in eV", "methods_and_checks": ["Plane-wave PAW DFT. rev-vdW-DF2 made the structures and vibrations, from starts that learned potentials proposed, and r²SCAN+rVV10, optB88-vdW and RPBE are single points on those structures. optB88-vdW is close kin to rev-vdW-DF2, so their agreement shows little, and RPBE has no dispersion, so it binds large fragments too weakly. A star marks what is adsorbed. Each fragment is alone in its cell on a clean face, where a film that grows is crowded and rough. Energies are electronic, with no zero-point energy unless they say so. Against 15 barriers of small molecules on Ru, Rh, Ir and NiAl, derived from measurements (three are those of functionals that match molecular beams, one of them RPBE), the mean absolute error was 0.41 eV (46% of the mean size) in rev-vdW-DF2, 0.50 (55%) in r²SCAN+rVV10, 0.35 (39%) in optB88-vdW and 0.16 (18%) in RPBE. On average rev-vdW-DF2 put the 7 from the gas 0.56 eV (77%) too low, the 5 splittings on the surface 0.29 eV (31%) too low and the 3 recombinations 0.28 eV (22%) too high. In rev-vdW-DF2, 29 differences between them of over 0.2 eV (0.87 on average) were 58% off, and 86% had the right sign. So rev-vdW-DF2 missed our pass mark (0.2 eV and 25%, with differences under 50% off and 85% right in sign). RPBE met it. Trends between faces are barely tested. No measured case had a halogen, a precursor or a large ligand, or was on Mo or a silicide."], "members": [{"member": "NiAl(100)", "rev-vdW-DF2": 1.0, "r²SCAN+rVV10": 1.06, "optB88-vdW": 0.94, "RPBE": 0.93}, {"member": "NiSi(010)", "rev-vdW-DF2": 0.9, "r²SCAN+rVV10": 0.91, "optB88-vdW": 0.87, "RPBE": 0.99}], "agreement": {"margin": 0.05, "all methods but RPBE": {"on_each_member's_sign": {"agree": 2, "disagree": 0}, "on_each_pair's_order": {"agree": 1, "disagree": 0}}, "all methods": {"on_each_member's_sign": {"agree": 2, "disagree": 0}, "on_each_pair's_order": {"agree": 0, "disagree": 1}}, "r²SCAN+rVV10 against rev-vdW-DF2": {"on_each_member's_sign": {"agree": 2, "disagree": 0}, "on_each_pair's_order": {"agree": 1, "disagree": 0}, "mean_difference": 0.035, "mean_absolute_difference_as_percent_of_the_mean_size": 3.7, "mean_absolute_difference_in_changes_between_members_as_percent_of_their_mean_size": 50.0}, "optB88-vdW against rev-vdW-DF2": {"on_each_member's_sign": {"agree": 2, "disagree": 0}, "on_each_pair's_order": {"agree": 1, "disagree": 0}, "mean_difference": -0.045, "mean_absolute_difference_as_percent_of_the_mean_size": 4.7, "mean_absolute_difference_in_changes_between_members_as_percent_of_their_mean_size": 30.0}, "RPBE against rev-vdW-DF2": {"on_each_member's_sign": {"agree": 2, "disagree": 0}, "on_each_pair's_order": {"agree": 0, "disagree": 1}, "mean_difference": 0.01, "mean_absolute_difference_as_percent_of_the_mean_size": 8.4, "mean_absolute_difference_in_changes_between_members_as_percent_of_their_mean_size": 160.0}}}]}